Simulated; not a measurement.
{"formula": "K6FeCl8", "space_group": "Immm", "property": "orbital make-up of the electronic states", "method": {"name": "r²SCAN+U+rVV10 (U = 2.5 eV on Fe), with Löwdin's projections of the states", "program": "our DFT code", "known_error": "In our tests on eleven compounds of Cr to Ni, VASP's U, which acts on other orbitals than our DFT code's, gave the d states 1 to 9 points more of the valence edge, in one made the lowest empty state another band's, and moved the d states' centre up by up to 0.4 eV and the anion's p down by up to 0.6 in the five where those were compared, while another choice of orbitals often changes a share by 10 to 60% of itself."}, "notes": ["Our DFT code projects the states on free atoms' orbitals, made orthogonal by Löwdin's method, and our own script averages over energy, so counts and shares are approximate.", "A shell's centre is the mean energy of the middle 80% of its filled states, over all its element's atoms, and its marks are the means around their 10% and 90% points. Its count includes its share of the bonds, so a formally empty shell has one too.", "Energies are from the valence-band top, and states are counted down to −12 eV, or −17 for K 3p and Cl 3p. A shell may have gaps between its marks, so its centre is a mean and needn't be a level. Weight in a distant band can pull a mark far out, and the centre too.", "The U lowers the filled states of the shell that it acts on and raises the empty ones, so these figures depend on its size.", "The shares of the highest filled and the lowest empty state are means over any states that are degenerate with them. Those within 0.3 eV can differ, since a flatter band nearby can outweigh that state.", "The rest of the states lies in shells that aren't named, such as most elements' outer s, or in no orbital, as between the atoms. Most metals' empty p shells aren't projected on, so their neighbours' counts and shares take in part of that weight.", "The remaining notes are on the crystal's structure and ground state.", "In our tests on five chlorides and bromides, the gap in r²SCAN with a U was up to 1.5 eV too narrow.", "r²SCAN+U+rVV10 can choose the wrong magnetic order, or give one to a crystal that really has none.", "With a U, an order of the d orbitals can distort a crystal far more than it really does."], "caution": "The crystal's structure or ground state is in some doubt; see the notes after the results.", "structure": {"cell": {"a": 8.656, "b": 8.694, "c": 12.279}, "sites": [["K", "2a", 0, 0, 0], ["K", "2c", 0.5, 0.5, 0], ["K", "8k", 0.25, 0.25, 0.25], ["Fe", "2b", 0, 0.5, 0.5], ["Cl", "4i", 0, 0, 0.25], ["Cl", "4j", 0.5, 0, 0.2093], ["Cl", "8n", 0.2942, 0.2068, 0]], "relaxed_in": "r²SCAN+U+rVV10 (U = 2.5 eV on Fe)", "starting_structure": "a calculated one, made by putting other elements into a structure from the Materials Project or the Crystallography Open Database and relaxing it with the learned potential PET-OMat"}, "values": {"filled_shells": {"K 3p": {"electrons_per_atom": 6.0, "centre_eV": -12.38, "lower_mark_eV": -12.5, "upper_mark_eV": -12.2}, "Fe 3d": {"electrons_per_atom": 6.2, "centre_eV": -3.46, "lower_mark_eV": -4.9, "upper_mark_eV": -0.2}, "Cl 3p": {"electrons_per_atom": 5.8, "centre_eV": -2.14, "lower_mark_eV": -3.2, "upper_mark_eV": -1.5}}, "shares_within_0.3_eV_of_the_valence_band_top_percent": {"Fe 3d": 87, "Cl 3p": 12, "the rest": 1}, "shares_within_0.3_eV_of_the_conduction_band_bottom_percent": {"Fe 3d": 93, "Cl 3p": 3, "the rest": 3}, "shares_of_the_highest_filled_state_percent": {"Fe 3d": 85, "Cl 3p": 14, "the rest": 1}, "shares_of_the_lowest_empty_state_percent": {"Fe 3d": 92, "Cl 3p": 3, "the rest": 5}, "other_spins_edge_below_the_valence_band_top_eV": 0.86, "other_spins_edge_above_the_conduction_band_bottom_eV": 0.6, "top_and_bottom_have_opposite_spins": false}, "ground_state": {"method": "r²SCAN+U+rVV10", "program": "our DFT code", "energy_above_hull_meV_per_atom": 27, "magnetic_order": "ferromagnetic", "kind_of_order_is_decided_in_this_method": false}, "notes_on_the_results": {"notes": ["The highest energy at which K 3p holds most of the states is −12.10 eV, and the next band begins 7.15 eV above that.", "The remaining notes are on the crystal's structure and ground state.", "The crystal's structure is within 0.1 Å of space group Fm-3m.", "The crystal's relaxation began in space group Fm-3m with 15 atoms in the primitive cell, and didn't keep that symmetry.", "The magnetic order is undecided, since the lowest states are too close to rank with confidence. The spins lie 8.7 Å or more apart and hardly couple, so they would be paramagnetic at all but the lowest temperatures.", "The electrons with a U may settle in several states, and this is the lowest that a search found in this cell."]}, "run_times": {"this_property": ["Our DFT code, r²SCAN+U+rVV10 single point with density of states (15 atoms, 4×4×4 k-mesh, 9×9×9 k-mesh for the density of states, spin-polarised): 2.1 min on 16 vCPUs (Intel Xeon)."]}}